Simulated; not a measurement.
{"formula": "ScZrCo4", "space_group": "F-43m", "property": "magnetic ordering temperature, exchange couplings and magnons", "method": {"name": "r²SCAN linear response, with a classical Monte Carlo", "program": "The DFT code and UppASD 6.0.2"}, "notes": ["The spins are turned slightly, with all the electrons free to relax, and the energy is mapped on E = −Σ J e·e over pairs of unit vectors, so a positive J favours parallel spins.", "The Curie–Weiss temperature is much rougher than an ordering temperature, and can have the wrong sign where couplings compete.", "A coupling's neighbours are the number of such pairs that an atom of its first site has, on average.", "The remaining notes are on the crystal's structure and ground state.", "r²SCAN puts the magnetic metals Cr, Fe and Co too low in energy beside many of their compounds, so one that has been made can seem unstable, most of all where that element is among its competing phases.", "r²SCAN can give a metal moments that are too large, or that the real one lacks, and can choose the wrong order."], "caution": "Some of these results are doubtful; see the notes after them.", "values": {"curie_temperature_K": 547, "mean_field_temperature_K": 888, "curie_weiss_temperature_K": 888, "model_keeps_the_order": true, "magnon_bandwidth_meV": 685, "mean_spins_with_what_they_induce_μB": {"Co": 0.93}, "chief_couplings": [{"pair": "Co–Co", "distance_Å": 2.44, "neighbours": 6, "J_meV": 36.7}, {"pair": "Co–Co", "distance_Å": 4.23, "neighbours": 12, "J_meV": 3.5}, {"pair": "Co–Co", "distance_Å": 4.88, "neighbours": 6, "J_meV": -1.5}, {"pair": "Co–Co", "distance_Å": 4.88, "neighbours": 6, "J_meV": 0.6}, {"pair": "Co–Co", "distance_Å": 5.46, "neighbours": 6, "J_meV": -1.7}, {"pair": "Co–Co", "distance_Å": 5.46, "neighbours": 6, "J_meV": -0.5}, {"pair": "Co–Co", "distance_Å": 7.33, "neighbours": 12, "J_meV": -0.7}, {"pair": "Co–Co", "distance_Å": 7.33, "neighbours": 3, "J_meV": 0.5}, {"pair": "Co–Co", "distance_Å": 7.33, "neighbours": 3, "J_meV": 0.2}]}, "structure": {"cell": {"a": 6.907}, "sites": [["Sc", "4a", 0, 0, 0], ["Zr", "4c", 0.25, 0.25, 0.25], ["Co", "16e", 0.6251, 0.6251, 0.6251]], "relaxed_in": "r²SCAN", "starting_structure": "a calculated one from the Alexandria database"}, "ground_state": {"method": "r²SCAN", "program": "dft", "energy_above_hull_meV_per_atom": 14, "magnetic_order": "ferromagnetic"}, "notes_on_the_results": {"notes": ["In this calculation it is a metal. The moments on Sc (0.49 μB) and Zr (0.63 μB) count as induced, and not as spins. Induced moments are by Hirshfeld's partitioning.", "All of one atom's couplings add up to: Co +230 meV. The model fades them out between 12 and 24 Å, and each sum is of the faded ones, though the chief couplings are given whole.", "In the model this order is stable against every small turn, so no spiral, canting or other order lies lower.", "Moments this small change their size as they turn, which the model leaves out, so the temperatures may be wrong by a factor of two or more.", "The magnons are from linear spin-wave theory without anisotropy, and the stiffness D of ħω = Dq² is 297 meV Å². That is an exchange stiffness A of 5.4 pJ/m. But the long waves depend too much on distant couplings for that to be given as a value. The higher magnons would be broadened by the electrons' spin flips. The model holds these small moments at a fixed size, so its magnons may be far off.", "The response is on a k-mesh of 1,000 points, with a smearing of 0.1 eV.", "A metal's distant couplings converge slowly. In our test on 142 metals of up to 16 atoms, by the force theorem, a k-mesh 1.5 times as fine, with the couplings faded out by 36 Å, changed the mean-field temperature by a median 1%. It changed those stiffnesses and magnon speeds that we would give as values by a median 3%, and one in ten by over 14%, and it reversed the order's stability against small turns in 9 of the metals."]}, "run_times": {"this_property": ["r²SCAN single point (6 atoms, 6×6×6 k-mesh, spin-polarised, light settings): 6 s on 4 vCPUs (AMD EPYC).", "r²SCAN single point with exchange couplings (6 atoms, 10×10×10 k-mesh, spin-polarised): 8.8 min on 8 vCPUs (Intel Xeon).", "UppASD, classical Heisenberg Monte Carlo temperature scan with the model's ground state and spin waves (4 spins and 5,480 couplings per cell, supercells of some thousands of spins): 9.0 min on 4 vCPUs (AMD EPYC).", "Together these used 1.8 vCPU-hours."]}}